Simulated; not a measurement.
{"formula": "Mg2Ni9P3", "space_group": "C2/c", "property": "relaxed structure and formation energy", "method": {"name": "r²SCAN", "program": "dft", "known_error": "On compounds other than oxides and halides in our tests, it missed measured formation enthalpies by 0.06 eV per atom and volumes by 1.6% on average. Its competing phases and elements may have used any of our builds. Put on one zero, their energies agreed within 0.13 meV per atom in nine of ten, but about one magnetic run in fifty ended in another state."}, "notes": ["A learned potential took the relaxation's first steps, and DFT finished it. No distortion of lower symmetry was looked for, except any that an order of spins or orbitals brings, so the crystal may be unstable against one.", "The hull is built from a list of measured and predicted phases of these elements, in the same method. Most of those were relaxed by a learned potential and then loosely by DFT, which in a few left the potential's cell as it was.", "In our tests the cohesive energies of 22 transition metals missed by 0.4 eV per atom on average, and a compound carries its elements' errors in proportion.", "The states at the Fermi level are averaged over about 0.1 eV.", "A label such as Ni1 counts that element's sites, in the structure's order.", "The formation energy is relative to hcp Mg, ferromagnetic fcc Ni and black P (measured enthalpies usually start from red P or else from white P, which lies higher).", "Our list of phases has no other structure of this formula, so none was compared."], "values": {"formation_energy_eV_per_atom": -0.466, "energy_above_hull_meV_per_atom": 31, "cohesive_energy_eV_per_atom": 4.43, "band_gap_eV": 0.0, "states_at_fermi_level_per_eV_per_atom": 0.54, "unenhanced_sommerfeld_coefficient_mJ_per_K2_per_mol_of_atoms": 1.28, "density_g_per_cm3": 6.96, "volume_Å3_per_atom": 11.41, "magnetic_order": "none", "dimensions_of_bonding": 3, "is_polar": false, "nearest_neighbours_Å": {"Ni–P": 2.17, "Mg–Ni": 2.61}, "neighbours": {"Mg": "11 Ni at 2.61 to 2.80 Å and 4 P at 2.91 to 3.02 Å [2 more P at 3.13 to 3.15 Å]", "Ni1": "2 P at 2.20 Å (144° apart), 6 Ni (2 at 2.52, 2 at 2.54 and 2 at 2.64 Å) and 2 Mg at 2.72 Å", "Ni2": "3 P (1 at 2.20 and 2 at 2.41 Å), 6 Ni at 2.48 to 2.72 Å and 3 Mg (1 at 2.66 and 2 at 2.68 Å)", "Ni3": "3 P (1 at 2.25, 1 at 2.33 and 1 at 2.34 Å), 7 Ni at 2.43 to 2.74 Å and 2 Mg at 2.74 and 2.78 Å", "Ni4": "2 P at 2.17 and 2.21 Å, 8 Ni at 2.43 to 2.74 Å and 2 Mg at 2.69 and 2.80 Å", "Ni5": "3 P (1 at 2.23, 1 at 2.31 and 1 at 2.33 Å), 5 Ni (2 at 2.43, 1 at 2.47 and 2 at 2.52 Å) and 3 Mg (2 at 2.61 and 1 at 2.67 Å)", "P1": "8 Ni at 2.21 to 2.41 Å and 4 Mg (2 at 2.96 and 2 at 3.02 Å)", "P2": "8 Ni at 2.17 to 2.41 Å and 2 Mg at 2.91 and 2.94 Å"}, "shortest_distances_of_other_pairs_Å": {"Mg–Mg": 3.77}, "lowest_mixture_of_other_formulas": [{"formula": "Mg3Ni20P6", "space_group": "Fm-3m", "share_of_atoms": 0.753, "formation_energy_eV_per_atom": -0.476, "structure_is_from": "the Materials Project"}, {"formula": "MgNi2P", "space_group": "Pnma", "share_of_atoms": 0.208, "formation_energy_eV_per_atom": -0.576, "structure_is_from": "the Materials Project"}, {"formula": "Mg2Ni3P", "space_group": "R-3m", "share_of_atoms": 0.039, "formation_energy_eV_per_atom": -0.482, "structure_is_from": "the Materials Project"}], "energy_above_that_mixture_meV_per_atom": 31}, "structure": {"cell": {"a": 11.833, "b": 6.649, "c": 9.028, "beta": 115.9}, "sites": [["Mg", "8f", 0.1743, 0.0817, 0.247], ["Ni", "4e", 0, 0.3466, 0.25], ["Ni", "8f", 0.0561, 0.0676, 0.9176], ["Ni", "8f", 0.0982, 0.4083, 0.0417], ["Ni", "8f", 0.1044, 0.3204, 0.7494], ["Ni", "8f", 0.2287, 0.4129, 0.4321], ["P", "4c", 0.25, 0.25, 0], ["P", "8f", 0.0896, 0.2438, 0.5078]], "relaxed_in": "r²SCAN", "before_relaxation": {"source": "a calculated one from the Alexandria database", "space_group": "C2/c", "cell": {"a": 11.92, "b": 6.708, "c": 9.151, "beta": 115.72}, "sites": [["Mg", "8f", 0.1741, 0.0814, 0.2473], ["Ni", "4e", 0, 0.3454, 0.25], ["Ni", "8f", 0.056, 0.0672, 0.9177], ["Ni", "8f", 0.0992, 0.4074, 0.0446], ["Ni", "8f", 0.1055, 0.319, 0.7494], ["Ni", "8f", 0.2292, 0.413, 0.4325], ["P", "4c", 0.25, 0.25, 0], ["P", "8f", 0.089, 0.2452, 0.5071]]}}, "notes_on_the_results": {"notes": ["Through its 4 P, Mg shares edges with 2 Mg and 6 Ni, and corners with 4 Mg (Mg–P–Mg 102 to 180°) and 20 Ni. Through its 2 to 3 P, each Ni shares edges with 0 to 2 Mg and 0 to 3 Ni, and corners with 2 to 6 Mg and 14 to 15 Ni (Ni–P–Ni 65 to 180°).", "No lower state came from starting with parallel or opposed spins."]}, "run_times": {"relaxation_and_ground_state": ["The learned potential PET-OMat, first guess at the structure, which DFT may not use (28 atoms): 9 s on 4 vCPUs (Intel Xeon).", "r²SCAN single point, 16 runs: from 7 s (28 atoms, 120 k-points, light settings) to 3.0 min (28 atoms, 300 k-points) on 16 vCPUs, summing to 11 min.", "r²SCAN relaxation (28 atoms, 144 k-points, 5 steps): 1.9 min on 16 vCPUs (Intel Xeon).", "r²SCAN single point with band energies (28 atoms, 144 k-points, bands at 216 k-points): 2.1 min on 16 vCPUs (Intel Xeon).", "Together these used 4.0 vCPU-hours."]}}